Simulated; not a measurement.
{"formula": "Ba6Pd2Ge", "space_group": "Fmmm", "property": "one free layer's structure and bands, and the energy to peel it off the crystal", "method": {"name": "r²SCAN+rVV10", "program": "dft", "known_error": "Layers with moments or a Hubbard U are all but untested against measurement, and in our tests of r²SCAN+rVV10 on others its exfoliation energies lay within the wide scatter of measurements for three crystals and 35% under the one measurement for a fourth, and of gapless layers only graphene has been compared, whose work function it put 0.3 eV too low."}, "notes": ["The layer's values leave out spin–orbit coupling.", "r²SCAN can give a metal moments that the real one lacks, so the layer's may be false, and so may the bands that it has with them.", "The layer was relaxed with about 14 Å of vacuum between its images, keeping its symmetry, and wasn't tested for distortions or unstable vibrations. Its cell is converged to about 0.3% by its stress, with any steps made between relaxations in fixed cells.", "The space group and the ground state are the bulk crystal's, as are the sizes of the errors in the later notes, though their warnings about the method hold for the layer too."], "caution": "Some of these results are doubtful; see the notes after them.", "structure": {"free_layer": {"layer_group_in_its_standard_setting": "cmmm", "cell": {"a": 5.592, "b": 8.791, "gamma": 108.55}, "columns": ["element", "x", "y", "height_Å"], "atoms": [["Ba", 0.0, 0.0, -1.843], ["Ba", 0.3304, 0.6608, -1.802], ["Ba", 0.6696, 0.3392, -1.802], ["Ba", 0.3304, 0.6608, 1.802], ["Ba", 0.6696, 0.3392, 1.802], ["Ba", 0.0, 0.0, 1.843], ["Pd", 0.1633, 0.3267, 0.0], ["Pd", 0.8367, 0.6733, 0.0], ["Ge", 0.5, 0.0, 0.0]], "relaxed_in": "r²SCAN+rVV10"}, "bulk_crystal": {"cell": {"a": 5.612, "b": 15.513, "c": 16.773}, "sites": [["Ba", "8h", 0, 0.3806, 0], ["Ba", "16m", 0, 0.116, 0.1687], ["Pd", "8i", 0, 0, 0.3366], ["Ge", "4a", 0, 0, 0]], "relaxed_in": "r²SCAN+rVV10", "starting_structure": "a calculated one from the Alexandria database"}}, "values": {"exfoliation_energy_meV_per_Å2": 44.1, "exfoliation_energy_meV_per_atom": 231, "layer_band_gap_eV": 0.0, "layer_states_at_fermi_level_per_eV_per_atom": 0.59, "layer_work_function_eV": 2.82, "layer_magnetic_order": "ferromagnetic", "layer_net_moment_μB_per_formula_unit": 2.69, "layer_thickness_between_outermost_nuclei_Å": 3.69, "layer_strain_when_freed_percent": {"least": -0.6, "greatest": -0.3}, "layer_spacing_in_the_crystal_Å": 7.76, "shortest_contact_between_layers_Å": 4.93}, "ground_state": {"method": "r²SCAN+rVV10", "program": "dft", "energy_above_hull_meV_per_atom": 77, "magnetic_order": "none"}, "notes_on_the_results": {"notes": ["Those differ slightly, which adds to the error of any difference between the runs, and can by itself fail a check.", "Unlike the crystal, the free layer has moments, from a start with parallel spins, which alone was tried.", "The shortest contact between the crystal's layers is Ba–Ba, which may be partly a chemical bond, unlike those in the van der Waals crystals of our tests."]}, "run_times": {"this_property": ["r²SCAN+rVV10 single point, 5 runs (9 atoms, 900 k-points): 29 to 48 s each on 16 vCPUs (AMD EPYC), summing to 2.9 min.", "r²SCAN+rVV10 single point, 4 runs (9 atoms, 100 k-points, cell with vacuum): from 28 s to 6.7 min (spin-polarised) on 16 vCPUs (AMD EPYC), summing to 14 min.", "r²SCAN+rVV10 relaxation in a fixed cell, 9 runs (9 atoms, 100 k-points, cell with vacuum): from 50 s (3 steps) to 8.7 min (spin-polarised, 3 steps) on 16 vCPUs (AMD EPYC), summing to 48 min.", "r²SCAN+rVV10 single point with band energies (9 atoms, 100 k-points, bands at 82 k-points, spin-polarised, cell with vacuum): 2.0 min on 16 vCPUs (AMD EPYC).", "Together these used 18 vCPU-hours."]}}